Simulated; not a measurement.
{"formula": "La2RuIr3Si4", "space_group": "P-4m2", "property": "Mössbauer parameters", "of": {"nucleus": "193Ir"}, "method": {"name": "r²SCAN", "program": "dft", "known_error": "These runs use's own PAW data, which differ from the ground state's."}, "notes": ["Spin–orbit coupling is left out, which can move the gradients at and beside Ir. In our tests it moved some heavy elements' by next to nothing, and Bi's in Bi₂Se₃ by over half."], "structure": {"cell": {"a": 4.155, "c": 10.242}, "sites": [["La", "2g", 0, 0.5, 0.2473], ["Ru", "1a", 0, 0, 0], ["Ir", "1b", 0.5, 0.5, 0], ["Ir", "1c", 0.5, 0.5, 0.5], ["Ir", "1d", 0, 0, 0.5], ["Si", "2g", 0, 0.5, 0.6211], ["Si", "2g", 0, 0.5, 0.8852]], "relaxed_in": "r²SCAN", "starting_structure": "a guess, made by putting other elements into another crystal's structure, and relaxing or resizing it with learned potentials"}, "values": {"sites": {"Ir1": {"isomer_shift_mm_per_s": 0.19, "quadrupole_splitting_mm_per_s": 1.47, "Vzz_1e21_V_per_m2": 9.53, "asymmetry": 0, "Vzz_axis": "along c"}, "Ir2": {"isomer_shift_mm_per_s": -0.11, "quadrupole_splitting_mm_per_s": -1.43, "Vzz_1e21_V_per_m2": -9.3, "asymmetry": 0, "Vzz_axis": "along c"}, "Ir3": {"isomer_shift_mm_per_s": -0.11, "quadrupole_splitting_mm_per_s": -1.31, "Vzz_1e21_V_per_m2": -8.48, "asymmetry": 0, "Vzz_axis": "along c"}}, "mean_isomer_shift_mm_per_s": -0.01}, "ground_state": {"method": "r²SCAN", "program": "dft", "energy_above_hull_meV_per_atom": 0, "magnetic_order": "none"}, "notes_on_the_results": {"notes": ["The parameters are for atoms at rest. Velocities are for the γ ray of 73 keV. The splitting has the sign of eQVzz, for the ground level's tabulated quadrupole moment Q of +751 mb (Stone, IAEA, INDC(NDS)-0833, 2021). A site's number counts its element's sites in the structure's order.", "By Löwdin's projections in the DFT code, Ir1's d orbitals hold 8.07 electrons, and dxy + dx²−y² − (dxz + dyz)/2 − dz² is −0.13, with z along the axis of Vzz; Ir2's d orbitals hold 8.05 electrons, and dxy + dx²−y² − (dxz + dyz)/2 − dz² is −0.17, with z along the axis of Vzz; Ir3's d orbitals hold 8.05 electrons, and dxy + dx²−y² − (dxz + dyz)/2 − dz² is −0.17, with z along the axis of Vzz. These counts move charge from anions to cations, so they compare only between sites with like neighbours, and to about 0.03 electron. A positive imbalance makes Vzz more positive, but uneven p orbitals, which aren't counted, often outweigh it.", "The isomer shift is against Ir metal, from the density at the nucleus by a straight line that is fitted to the measured shifts of 7 sites. So few sites make the known error itself unsure, and five of them are complex ions, which we calculated in salts of our own choice."]}, "run_times": {"this_property": ["r²SCAN single point with electric field gradients (10 atoms, 2,250 k-points): 3.2 min on 4 vCPUs (Intel Xeon).", "r²SCAN single point with electric field gradients on a coarser k-mesh as a check (10 atoms, 1,024 k-points): 67 s on 4 vCPUs (Intel Xeon).", "r²SCAN single point (10 atoms, 486 k-points): 38 s on 4 vCPUs (AMD EPYC).", "Together these used 20 vCPU-minutes."]}}